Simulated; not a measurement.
{"formula": "CuBe2GaS4", "space_group": "I-42m", "property": "large polarons", "method": {"name": "r²SCAN, by Fröhlich's model and Feynman's solution of it, from the band masses, the Born charges and the vibrations at Γ", "program": "dft", "known_error": "In our tests on six simple semiconductors and halides, the electrons' coupling lay within 20% of the value that follows from measurements in five (listed by Devreese, arXiv:cond-mat/0004497) and was half of it in CuCl (whose measured phonon we took from memory), and holes, edges of d or f bands and compounds of Pb, Bi or Po weren't tested."}, "notes": ["Masses are in electron masses, at the polar phonons' energy from each band edge, and α is the Fröhlich coupling. The model leaves out short-range forces, which can trap a carrier whatever its α.", "Here k is in the reciprocal vectors of the cell that is given.", "The remaining notes are on the crystal's structure and ground state.", "r²SCAN puts Cu's and Ag's filled d levels too high, so such a compound's gap is typically 0.6 to 1.1 eV too narrow, and can close."], "values": {"electron_frohlich_coupling": 0.564, "electron_polaron_binding_meV": 33, "electron_polaron_mass_m_e": 0.68, "hole_frohlich_coupling": 0.756, "hole_polaron_binding_meV": 44, "hole_polaron_mass_m_e": 1.1, "mean_longitudinal_polar_phonon_meV": 58}, "structure": {"cell": {"a": 5.076, "c": 10.202}, "sites": [["Cu", "2a", 0, 0, 0], ["Be", "4d", 0, 0.5, 0.25], ["Ga", "2b", 0, 0, 0.5], ["S", "8i", 0.2495, 0.2495, 0.1363]], "relaxed_in": "r²SCAN", "starting_structure": "a calculated one, made by putting other elements into a structure from the Materials Project or the Crystallography Open Database and relaxing it with the learned potential PET-OMat"}, "ground_state": {"method": "r²SCAN", "program": "dft", "energy_above_hull_meV_per_atom": 27, "magnetic_order": "none"}, "notes_on_the_results": {"notes": ["ε∞ is 5.99 and ε₀ is 8.40, and 1/ε∞ − 1/ε₀, as a mean over directions, is 0.0480. The longitudinal polar modes that screen most lie between 34 and 74 meV.", "Electrons, at the zone-boundary point k = (0, 0, 1): the conductivity mass is 0.62, and α uses ⟨√m⟩² = 0.57. Summed over the polar modes, α is 0.56, and with a mean phonon of 58 meV the length √(ħ/2mω) is 10.8 Å. The polaron is bound by 32.8 meV, and its mass is 0.68.", "Holes, at Γ: the conductivity mass is 0.95, and α uses ⟨√m⟩² = 1.0, over 2 bands. Summed over the polar modes, α is 0.76, and with a mean phonon of 58 meV the length √(ħ/2mω) is 8.0 Å. The polaron is bound by 44.1 meV, and its mass is 1.1. With the band's anisotropy, the coupling adds to the polaron's mass, to first order, as α = 1.00 would in a round band. By direction and band, the masses run from about 0.32 to 9.3 or more, so one mass stands for them only roughly. The band is no ellipsoid, and by a rough estimate its warping could change the polaron's mass by a tenth to a fifth.", "Each band within 0.12 eV of an edge is calculated out to 0.4 Å⁻¹ from it, and interpolated smoothly between the calculated directions. The conductivity mass is from the carriers' mean squared speed in those bands, by Boltzmann's weights. Their kT is set to two fifths of the phonons' energy, so that a parabolic band's current would be carried at that energy.", "For the coupling and the range of masses, a band is taken as a parabola in each direction, which understates α and the polaron's mass where it flattens further out. Where it doesn't reach the phonons' energy, the parabola is fitted where it comes nearest to that, and is rough. In the coupling, a split-off band counts by its Boltzmann factor at 300 K, or is left out if it's over 0.04 eV away and flat in some direction. A polaron's mass is the conductivity mass times the factor that Feynman's whole solution gives for the ellipsoid that best fits its band."]}, "run_times": {"this_property": ["r²SCAN DFPT Γ-point phonons, permittivity and Born charges with their ground state (8 atoms, 128 k-points, 128-point k-mesh for the density and further k-points of its own for the field's response): 17 s on 16 vCPUs (AMD EPYC).", "r²SCAN single point with band energies, 3 runs (8 atoms, 75 k-points): from 6 s (bands at 4 k-points) to 11 s (bands at 49 k-points) on 4 vCPUs (AMD EPYC), summing to 28 s.", "Together these used 6.4 vCPU-minutes."]}}